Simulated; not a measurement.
{"material": "amorphous Mg₀.₆Zr₀.₄O₁.₄ on monolayer MoS₂", "family": "amorphous insulators on monolayer channels", "design": {"channel": "MoS2", "host": "Mg", "guest": "Zr", "share": 0.4, "nitrogen": 0}, "what": "band alignment of amorphous Mg₀.₆Zr₀.₄O₁.₄ and monolayer MoS₂, as the mean of 16 stacks", "method": "A stack is periodic, with one perfect trigonal prismatic sheet of 12 formula units between the two faces of a film of the insulator. The film was melted and quenched alone by the learned potential PET-MAD, with every mass set to 25 u, and four hydrogens on each face, which extra anions balance (two H₂O in an oxide). Restraints kept it within 21 Å, the anions apart, and each hydrogen on an anion near its face. That potential, with D3's dispersion, laid the sheet on the film and set the stack's height. Then r²SCAN+rVV10 relaxed its atoms for up to about eight steps at Γ, and r²SCAN at one other k-point lined up the sheet and the film's middle by the potentials at their atoms. The insulator's edges are medians over 6 cells of the glass alone, which PET-MAD quenched and r²SCAN relaxed. They are from PBE0 with 1/ε∞ of exact exchange, in one snapshot of PET-MAD's zero-point and 300 K vibrations. The sheet is cut from the 2H crystal, as r²SCAN+rVV10 relaxes that. Its edges are the free sheet's in HSE06, each moved as spin–orbit coupling moves r²SCAN's. The code is our DFT code, but for the crystal, the spin–orbit shifts and the glass's ε∞, which are VASP's. The optical permittivity is from r²SCAN in VASP.", "check_against_measurements": {"summary": "This method failed its check, against 20 barriers for holes by photoemission on MoS₂ and WS₂ of one or more layers. A change of insulator was 1.31 eV off (root mean square), where 0.5 was allowed and predicting no change gives 1.28. The values were 1.0 eV off, and the worst, one each of TiO₂ and ZnO, 2.5 eV. Three changes of channel on silica were 0.95 eV off, against 0.57. Six conduction edges by internal photoemission were from 0.4 eV too low to 1.4 eV too high. These figures are from before hydrogen was tethered to the anions in the melt. The channel's gap, which the barrier for electrons subtracts, is unchecked, as are the density, the permittivity and the bonds.", "properties": {}}, "caveats": ["The barriers rest on the dipoles of the film's faces, which the potential and the assumed amount of hydrogen set, and the standard errors leave that out. The potential feels no long-range field, and nothing keeps a film unpolarised. So a stack's barriers are for the film's middle, between faces whose own can differ by 2 eV. An insulator that is grown on a sheet may meet it quite differently, and its screening of the sheet's gap isn't included.", "A stack has a gap if r²SCAN gives it over 0.3 eV at its one k-point. The others are averaged in, and the mean is unsound if they are the majority.", "By our own rule, a cell is partly crystallised if its cations' strongest Bragg peak is over half a perfect crystal's. Glassy ones have 0.15 to 0.4 of it, and some lie between.", "The hybrid's gaps of these glasses can miss those of real films by about 2 eV either way. Silica's is 9.9 eV against a measured 8.9 (Afanas'ev and Stesmans, 2000).", "The quick quench leaves defects in some films, such as molecules of water, or silicon with under four anions."], "percent_of_stacks_with_a_gap": 100.0, "channel_gap_ev": 2.088, "values": {"electron_barrier_ev": 2.899, "hole_barrier_ev": 1.03, "insulator_gap_ev": 6.017, "density_g_cm3": 4.091, "optical_permittivity": 3.584}, "standard_errors_of_sampling": {"electron_barrier_ev": 0.099, "hole_barrier_ev": 0.089, "insulator_gap_ev": 0.078, "density_g_cm3": 0.042, "optical_permittivity": 0.044}, "standard_deviation_between_stacks_ev": 0.266, "with_the_glass_edges_from": {"r2scan": {"electron_barrier_ev": 2.347, "hole_barrier_ev": -0.17}, "hse06": {"electron_barrier_ev": 2.611, "hole_barrier_ev": 0.59}, "dielectric_dependent_pbe0_at_rest": {"electron_barrier_ev": 3.037, "hole_barrier_ev": 1.189}}, "partly_crystallised_but_counted_with_the_rest": {"stacks": "1 of 16", "cells_of_the_glass": "1 of 6"}, "estimate_for_four_sheets": {"how": "No such stack was calculated. Four free sheets' edges are placed by the potentials at their outermost sheet's atoms, in the monolayer's line-up. They are from a 6×6 k-mesh, which can widen the gap by about 0.1 eV.", "electron_barrier_ev": 2.907, "hole_barrier_ev": 1.57, "channel_gap_ev": 1.541}, "definitions": "The barrier for holes is the channel's valence edge less the insulator's, and that for electrons is the insulator's conduction edge less the channel's. By our own rule, the glass's valence edge passes over one filled level for every 20 anions, which in oxides usually puts it 0.2 to 0.7 eV under the highest, and with nitrogen can put it further. Its conduction edge passes over up to as many empty levels that are spread over fewer than ten atoms.", "run_times": ["r²SCAN and HSE06 on the channel in our DFT code, 2 runs (3 to 12 atoms): 8 to 30 s each on 16 vCPUs (AMD EPYC, Intel Xeon).", "melt, quench and vibrations of the glass with PET-MAD, 6 runs (113 atoms): 1,947 to 2,046 s each on 4 vCPUs (AMD EPYC).", "r²SCAN relaxation of the glass in our DFT code, 6 runs (113 atoms): 136 to 338 s each on 16 vCPUs (AMD EPYC, Intel Xeon).", "levels of the glass in our DFT code, once with HSE06 and twice with dielectric-dependent PBE0, 6 runs (113 atoms): 216 to 600 s each on 16 vCPUs (AMD EPYC, Intel Xeon).", "melt and quench of the film with PET-MAD, 16 runs (137 atoms): 1,889 to 3,010 s each on 4 vCPUs (AMD EPYC).", "relaxation of the sheet on the film with PET-MAD and D3, 16 runs (173 atoms): 485 to 681 s each on 4 vCPUs (AMD EPYC).", "r²SCAN+rVV10 relaxation of the stack in our DFT code, 16 runs (173 atoms): 61 to 144 s each on 16 vCPUs (AMD EPYC, Intel Xeon)."]}